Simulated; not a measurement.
{"formula": "Sc11Ni4Al9", "space_group": "Cmmm", "property": "relaxed structure and formation energy", "method": {"name": "r²SCAN", "program": "dft", "known_error": "On alloys and other crystals with few anions or none in our tests, it missed measured formation enthalpies by 0.05 eV per atom and volumes by 1.5% on average. Its competing phases and elements may have used any of our builds. Put on one zero, their energies agreed within 0.13 meV per atom in nine of ten, but about one magnetic run in fifty ended in another state."}, "notes": ["A learned potential took the relaxation's first steps, and DFT finished it. No distortion of lower symmetry was looked for, except any that an order of spins or orbitals brings, so the crystal may be unstable against one.", "The hull is built from a list of measured and predicted phases of these elements, in the same method. Most of those were relaxed by a learned potential and then loosely by DFT, which in a few left the potential's cell as it was.", "In our tests the cohesive energies of 22 transition metals missed by 0.4 eV per atom on average, and a compound carries its elements' errors in proportion.", "The states at the Fermi level are averaged over about 0.1 eV.", "A label such as Sc1 counts that element's sites, in the structure's order.", "The formation energy is relative to hcp Sc (ferromagnetic in r²SCAN, unlike the real metal; the moments lower that metal by about 40 meV per Sc atom), ferromagnetic fcc Ni and fcc Al.", "Our list of phases has no other structure of this formula, so none was compared."], "values": {"formation_energy_eV_per_atom": -0.569, "energy_above_hull_meV_per_atom": 0, "cohesive_energy_eV_per_atom": 4.54, "band_gap_eV": 0.0, "states_at_fermi_level_per_eV_per_atom": 0.47, "unenhanced_sommerfeld_coefficient_mJ_per_K2_per_mol_of_atoms": 1.12, "density_g_per_cm3": 3.75, "volume_Å3_per_atom": 17.93, "magnetic_order": "none", "dimensions_of_bonding": 3, "is_polar": false, "nearest_neighbours_Å": {"Sc–Ni": 2.55, "Ni–Al": 2.7, "Sc–Al": 2.88}, "neighbours": {"Sc1": "8 Al at 2.91 Å and 4 Sc (2 at 3.19 and 2 at 3.26 Å) [cuboctahedron]", "Sc2 and Sc4": "4 Ni at 2.65 to 2.66 Å, 6 Al at 3.01 to 3.02 Å and 2 Sc at 3.26 Å", "Sc3": "8 Al (4 at 2.98 and 4 at 3.12 Å) and 5 Sc (1 at 3.19, 2 at 3.21 and 2 at 3.26 Å)", "Sc5": "2 Ni at 2.55 Å (80° apart), 6 Al (2 at 2.88, 2 at 2.91 and 2 at 3.08 Å) and 4 Sc (1 at 3.13, 1 at 3.21 and 2 at 3.26 Å)", "Ni": "6 Sc (2 at 2.55, 2 at 2.65 and 2 at 2.66 Å) and 3 Al (1 at 2.70, 1 at 2.73 and 1 at 2.88 Å)", "Al1": "4 Ni at 2.88 Å, 8 Sc at 3.01 Å and 2 Al at 3.26 Å", "Al2 and Al3": "3 Al (1 at 2.73 to 2.79 and 2 at 3.26 Å), 1 Ni at 2.70 to 2.73 Å and 8 Sc at 2.88 to 3.12 Å [distorted anticuboctahedron]"}, "shortest_distances_of_other_pairs_Å": {"Ni–Ni": 3.26}, "lowest_mixture_of_other_formulas": [{"formula": "Sc2Al", "space_group": "P6_3/mmc", "share_of_atoms": 0.438, "formation_energy_eV_per_atom": -0.376, "structure_is_from": "the Materials Project"}, {"formula": "ScNiAl", "space_group": "Pnma", "share_of_atoms": 0.312, "formation_energy_eV_per_atom": -0.648, "structure_is_from": "our own calculations"}, {"formula": "ScNiAl2", "space_group": "Cmcm", "share_of_atoms": 0.25, "formation_energy_eV_per_atom": -0.686, "structure_is_from": "the Materials Project"}], "energy_above_that_mixture_meV_per_atom": -30}, "structure": {"cell": {"a": 13.25, "b": 19.919, "c": 3.26}, "sites": [["Sc", "2a", 0, 0, 0], ["Sc", "4g", 0.3088, 0, 0], ["Sc", "4i", 0, 0.1601, 0], ["Sc", "4i", 0, 0.3728, 0], ["Sc", "8p", 0.2418, 0.1716, 0], ["Ni", "8q", 0.1537, 0.3981, 0.5], ["Al", "2c", 0.5, 0, 0.5], ["Al", "8q", 0.1031, 0.265, 0.5], ["Al", "8q", 0.1484, 0.0701, 0.5]], "relaxed_in": "r²SCAN", "before_relaxation": {"source": "a calculated one from the Alexandria database", "space_group": "Cmmm", "cell": {"a": 13.309, "b": 20.006, "c": 3.271}, "sites": [["Sc", "2a", 0, 0, 0], ["Sc", "4g", 0.308, 0, 0], ["Sc", "4i", 0, 0.1601, 0], ["Sc", "4i", 0, 0.3725, 0], ["Sc", "8p", 0.2406, 0.1719, 0], ["Ni", "8q", 0.1538, 0.3982, 0.5], ["Al", "2c", 0.5, 0, 0.5], ["Al", "8q", 0.1036, 0.2648, 0.5], ["Al", "8q", 0.1474, 0.0702, 0.5]]}}, "notes_on_the_results": {"notes": ["The relaxed crystal is itself among the listed phases, one from Alexandria.", "No lower state came from starting with parallel or opposed spins."]}, "run_times": {"relaxation_and_ground_state": ["The learned potential PET-OMat, first guess at the structure, which DFT may not use (24 atoms): 10 s on 4 vCPUs (Intel Xeon).", "r²SCAN single point (24 atoms, 24 k-points, spin-polarised): 53 s on 4 vCPUs (AMD EPYC).", "r²SCAN single point, 12 runs: from 10 s (24 atoms, 108 k-points, light settings) to 63 s (48 atoms, 72 k-points, spin-polarised, light settings) on 16 vCPUs (AMD EPYC), summing to 5.7 min.", "r²SCAN relaxation (24 atoms, 108 k-points, 5 steps): 21 s on 16 vCPUs (AMD EPYC).", "r²SCAN single point with band energies (24 atoms, 108 k-points, bands at 121 k-points): 30 s on 16 vCPUs (AMD EPYC).", "Together these used 1.8 vCPU-hours."]}}